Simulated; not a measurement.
{"formula": "Ti3P", "space_group": "I-4", "property": "orbital make-up of the electronic states", "method": {"name": "r²SCAN, with Löwdin's projections of the states", "program": "our DFT code", "known_error": "In our tests on 61 crystals, our DFT code and VASP agreed within 0.05 eV on a centre and 1 point on a share nine times in ten, but another choice of orbitals often changes a share by 10 to 60% of itself, and typically moves a centre by 0.1 eV, or by 0.3 for an early metal's d and 0.7 for a metal's p."}, "notes": ["Our DFT code projects the states on free atoms' orbitals, made orthogonal by Löwdin's method, and our own script averages over energy, so counts and shares are approximate.", "A shell's centre is the mean energy of the middle 80% of its filled states, over all its element's atoms, and its marks are the means around their 10% and 90% points. Its count includes its share of the bonds, so a formally empty shell has one too.", "Energies are from the Fermi level, and states are counted down to −17 eV. A shell may have gaps between its marks, so its centre is a mean and needn't be a level. Weight in a distant band can pull a mark far out, and the centre too.", "Densities of states are of both spins, and are converged to about 5%, except beside narrow peaks and in dips. Those at the Fermi level are averaged over about 0.1 eV, so beside a steep edge they take in its tail.", "The rest of the states lies in shells that aren't named, such as most elements' outer s, or in no orbital, as between the atoms. Most metals' empty p shells aren't projected on, so their neighbours' counts and shares take in part of that weight."], "values": {"filled_shells": {"Ti 3d": {"electrons_per_atom": 3.0, "centre_eV": -1.45, "lower_mark_eV": -4.6, "upper_mark_eV": -0.3}, "P 3p": {"electrons_per_atom": 3.9, "centre_eV": -4.41, "lower_mark_eV": -5.7, "upper_mark_eV": -2.7}}, "states_at_the_fermi_level_per_eV_per_atom": 0.62, "mean_states_per_eV_per_atom_in_ranges_from_the_fermi_level": {"−1.5 to 0 eV": 1.15, "−0.3 to 0 eV": 0.65, "0 to 0.3 eV": 0.77, "0 to 1.5 eV": 0.91}, "shares_at_the_fermi_level_percent": {"Ti 3d": 89, "P 3p": 2, "the rest": 9}, "states_at_the_fermi_level_per_eV_per_atom_of_its_element": {"Ti 3d": 0.74, "P 3p": 0.052}}, "structure": {"cell": {"a": 9.967, "c": 4.946}, "sites": [["Ti", "8g", 0.0285, 0.1388, 0.2277], ["Ti", "8g", 0.0816, 0.6091, 0.0194], ["Ti", "8g", 0.1805, 0.717, 0.4998], ["P", "8g", 0.0409, 0.2079, 0.7226]], "relaxed_in": "r²SCAN", "starting_structure": "a calculated one from the Alexandria database"}, "ground_state": {"method": "r²SCAN", "program": "our DFT code", "energy_above_hull_meV_per_atom": 16, "magnetic_order": "none"}, "notes_on_the_results": {"notes": ["Within 1.5 eV of the Fermi level the density of states, per eV and atom and averaged over about 0.1 eV, is highest (1.56) at −0.90 eV. It stays above half of that from −1.88 to −0.23 eV, which reaches beyond those 1.5 eV. Within 1.5 eV of the Fermi level it is lowest (0.53) at −0.10 eV.", "The remaining notes are on the crystal's structure and ground state.", "The crystal lies 16 meV per atom above another structure of this formula, one from the Materials Project in space group P4_2/n."]}, "run_times": {"this_property": ["Our DFT code, r²SCAN single point with density of states (16 atoms, 8×8×8 k-mesh, 15×15×15 k-mesh for the density of states): 2.7 min on 16 vCPUs (AMD EPYC)."]}}